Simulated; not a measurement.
{"formula": "Au3In2Sb2", "space_group": "C2/m", "property": "Mössbauer parameters", "of": {"nucleus": "197Au"}, "method": {"name": "r²SCAN", "program": "dft", "known_error": "Those of linear gold(I) were 11 to 38% too small, and those of square-planar gold(III) up to 1.9 mm/s off, most of all where the measured one is near zero."}, "notes": ["Spin–orbit coupling is left out, which can move the gradients at and beside Au, In and Sb. In our tests it moved some heavy elements' by next to nothing, and Bi's in Bi₂Se₃ by over half.", "The line was fitted to shifts from −1.47 to +2.45 mm/s, so one outside that range may be further off."], "values": {"sites": {"Au1": {"isomer_shift_mm_per_s": null, "quadrupole_splitting_mm_per_s": 0.89, "Vzz_1e21_V_per_m2": 8.04, "asymmetry": 0.52, "Vzz_axis": "along b"}, "Au2": {"isomer_shift_mm_per_s": null, "quadrupole_splitting_mm_per_s": 1.7, "Vzz_1e21_V_per_m2": 15.5, "asymmetry": 0.45, "Vzz_axis": "towards a neighbouring In"}}}, "structure": {"cell": {"a": 13.009, "b": 4.443, "c": 6.915, "beta": 122.56}, "sites": [["Au", "2a", 0, 0, 0], ["Au", "4i", 0.2703, 0, 0.2882], ["In", "4i", 0.3648, 0, 0.0117], ["Sb", "4i", 0.1046, 0, 0.4686]], "relaxed_in": "r²SCAN", "starting_structure": "a guess, made by putting other elements into another crystal's structure, and relaxing or resizing it with learned potentials"}, "ground_state": {"method": "r²SCAN", "program": "dft", "energy_above_hull_meV_per_atom": 10, "magnetic_order": "none"}, "notes_on_the_results": {"notes": ["The parameters are for atoms at rest. Velocities are for the γ ray of 77.3 keV. The splitting has the sign of eQVzz, for the ground level's tabulated quadrupole moment Q of +547 mb (Stone, IAEA, INDC(NDS)-0833, 2021). A site's number counts its element's sites in the structure's order.", "At Au1 the isomer shift comes out as +2.29 mm/s.", "At Au2 the isomer shift comes out as +2.98 mm/s.", "By Löwdin's projections in the DFT code, Au1's d orbitals hold 9.61 electrons, and dxy + dx²−y² − (dxz + dyz)/2 − dz² is −0.02, with z along the axis of Vzz; Au2's d orbitals hold 9.63 electrons, and dxy + dx²−y² − (dxz + dyz)/2 − dz² is −0.01, with z along the axis of Vzz. These counts move charge from anions to cations, so they compare only between sites with like neighbours, and to about 0.03 electron. A positive imbalance makes Vzz more positive, but uneven p orbitals, which aren't counted, often outweigh it.", "The isomer shift is against a source in Pt, from the density at the nucleus by a straight line that is fitted to the measured shifts of 12 sites. It misses those by nearly a fifth of their range, so the shift isn't given as a value."]}, "run_times": {"this_property": ["r²SCAN single point with electric field gradients (7 atoms, 2,304 k-points): 40 s on 16 vCPUs (Intel Xeon).", "r²SCAN single point with electric field gradients on a coarser k-mesh as a check (7 atoms, 1,080 k-points): 44 s on 4 vCPUs (Intel Xeon).", "r²SCAN single point (7 atoms, 576 k-points): 13 s on 16 vCPUs (AMD EPYC).", "Together these used 17 vCPU-minutes."]}}